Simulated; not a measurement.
{"formula": "W7MoSe16", "space_group": "P-6m2", "property": "core-level shift in X-ray photoemission", "of": {"line": "Se 3d", "reference": "2H-NbSe₂, in space group 194"}, "method": {"name": "r²SCAN without spin–orbit coupling, with a core electron taken out of one atom in a supercell of 72 atoms, and the valence electrons relaxed (ΔSCF). Our own script subtracts the reference crystal's result", "program": "VASP 6.6.1, with our DFT code and pydefect 0.10.1 for a charged supercell's images", "known_error": "In our tests on 31 lines of mostly covalent crystals with a gap and no oxygen or halogen, it missed the measured shifts by 0.3 eV on average, usually too high, and by about 0.9 in diamond, AlN and ZnS, while in ionic oxides most shifts were about 1 eV too high."}, "notes": ["The hole leaves the supercell charged. The screening part includes a correction of +0.14 eV for its periodic images, with the electrons' permittivity of 6.4 to 14.6 that our DFT code gives in r²SCAN.", "Counted from the valence band's top, as the known error's measurements of such crystals are too, a shift tells as much of that top as of the atom's charge. Counted from the Fermi level, as most spectra are, the line would lie higher by up to that top's real distance from the conduction band. The top is r²SCAN's, whose error differs between kinds of state, so a small shift between two crystals with unlike tops may be the functional's.", "The sites of Se are numbered as the structure lists them, and a value without a site is the mean over its atoms.", "A positive shift is a higher binding energy than the reference's. The initial-state part is from the level's depth in the ground state, and the screening part is positive where the hole is screened less well than in the reference. Satellites, vibrations and surfaces are left out.", "The level's depth is from the crystal's own cell, and the screening part from two runs of the supercell with the same settings, with the hole and without. There the hole's atom is a species of its own, and the others may have softer PAW files.", "The reference was calculated at its measured structure."], "caution": "The crystal's structure or ground state is in some doubt; see the notes after the results.", "structure": {"cell": {"a": 6.602, "c": 13.143}, "sites": [["W", "1a", 0, 0, 0], ["W", "3j", 0.5, 0.5, 0], ["W", "3k", 0.8327, 0.1673, 0.5], ["Mo", "1d", "1/3", "2/3", 0.5], ["Se", "2g", 0, 0, 0.3737], ["Se", "2h", "1/3", "2/3", 0.1267], ["Se", "6n", 0.5001, 0.4999, 0.3734], ["Se", "6n", 0.8333, 0.1667, 0.1267]], "relaxed_in": "r²SCAN+rVV10", "starting_structure": "an ordered model of a disordered alloy, made by putting other elements into a structure from the Materials Project or the Crystallography Open Database and relaxing it with the learned potential PET-OMat"}, "values": {"binding_energy_from_the_valence_band_top_eV": 54.15, "binding_energy_shift_eV": 1.05, "initial_state_part_eV": 0.63, "screening_part_eV": 0.41, "binding_energy_from_the_valence_band_top_by_site_eV": {"Se1": 54.18, "Se2": 54.16, "Se3": 54.12, "Se4": 54.16}, "binding_energy_shift_by_site_eV": {"Se1": 1.08, "Se2": 1.06, "Se3": 1.02, "Se4": 1.06}, "initial_state_part_by_site_eV": {"Se1": 0.65, "Se2": 0.63, "Se3": 0.63, "Se4": 0.63}, "screening_part_by_site_eV": {"Se1": 0.43, "Se2": 0.43, "Se3": 0.39, "Se4": 0.43}, "counted_from": "the valence band's top", "reference_counted_from": "the Fermi level"}, "ground_state": {"method": "r²SCAN+rVV10", "program": "our DFT code", "energy_above_hull_meV_per_atom": 0, "magnetic_order": "none"}, "notes_on_the_results": {"notes": ["The remaining notes are on the crystal's structure and ground state.", "At its size, the gap in r²SCAN+rVV10 is typically 20 to 40% too narrow, by our tests, and can be under half the real one."]}, "run_times": {"this_property": ["Our DFT code, r²SCAN DFPT permittivity and Born charges with their ground state (24 atoms, 81 k-points, further k-points of its own for the field's response): 64 s on 16 vCPUs (AMD EPYC).", "pydefect, image-charge correction: 2 s on 4 vCPUs (AMD EPYC).", "Its runs, timed or not, include those on its reference."]}}